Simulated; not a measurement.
{"formula": "VW4Mo3", "space_group": "Immm", "property": "Bader charges", "method": {"name": "r²SCAN, with Bader's analysis of the density", "program": "our DFT code", "known_error": "In our tests on over 100 crystals, our DFT code's and VASP's mean charges of an element differed by 0.01 e in the median, and by about 0.3 e at most, in perchlorates, where our DFT code's match a calculation with all the electrons."}, "notes": ["Sites are numbered by element in the order of the structure's list, and are given only where an element's atoms differ by 0.05 e or more.", "A Bader charge is not an oxidation state: in a salt it's usually smaller, and in an alloy it also counts how the atoms share the space.", "Our own script averages the atoms' charges, and gives any maximum of the density on a bond between two like atoms of a non-metal or metalloid to those atoms.", "Electrons between the atoms, as in an electride, count as an atom's unless the density has a maximum there.", "The values leave out spin–orbit coupling."], "values": {"mean_charges_e": {"V": 0.82, "W": -0.19, "Mo": -0.02}, "charges_of_unlike_sites_e": {"W1": -0.08, "W2": -0.3}, "mean_basin_volumes_Å3": {"V": 10.4, "W": 16.7, "Mo": 15.5}}, "structure": {"cell": {"a": 4.438, "b": 4.439, "c": 12.558}, "sites": [["V", "2a", 0, 0, 0], ["W", "4i", 0, 0, 0.2489], ["W", "4j", 0.5, 0, 0.3768], ["Mo", "2c", 0.5, 0.5, 0], ["Mo", "4j", 0.5, 0, 0.1236]], "relaxed_in": "r²SCAN", "starting_structure": "a calculated one from the Alexandria database"}, "ground_state": {"method": "r²SCAN", "program": "our DFT code", "energy_above_hull_meV_per_atom": 6, "magnetic_order": "none"}, "run_times": {"this_property": ["Our DFT code, r²SCAN single point with Bader charges (8 atoms, 768 k-points): 53 s on 4 vCPUs (AMD EPYC)."]}}